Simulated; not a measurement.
{"formula": "Mg2TaMoO6", "space_group": "R3", "property": "refractive index and optical absorption", "method": {"name": "r²SCAN+U by independent particles, moved to HSE06's gap, without excitons, local fields, phonons or spin–orbit coupling", "program": "our DFT code", "known_error": "We have no test on magnets, and in our tests on 54 other crystals with direct gaps over 1.2 eV, it missed the refractive index measured below the gap by 3% on average."}, "notes": ["In a magnet one shift for all transitions is crude, and those within an ion's own shell, which colour many such crystals, are missing.", "Spin–orbit coupling, which is left out, may change the gap and this spectrum.", "The onsets share the error of HSE06's gap. In our one test on a magnet of a 4d or 5d metal HSE06's gap was about 2 eV wider than the measured one, and in 44 magnetic insulators of 3d metals it missed by 0.7 eV on average.", "The remaining notes are on the crystal's structure and ground state.", "In r²SCAN+U, our DFT code puts Mo₂O₃, of which our lists have no measured sample, 0.2 eV per Mo below a mixture of Mo and MoO₂, with the metal at its fitted energy. VASP, whose U acts on other orbitals, puts it 0.1 eV above. So the energy of a reaction in which trivalent Mo changes its valence is unsure by a few tenths of an eV per Mo, which can bear on the energy above the hull.", "The gap in r²SCAN+U may be too narrow, but a U on Mo or W can also open a gap in a crystal that is really a metal.", "r²SCAN+U can choose the wrong magnetic order, or give one to a crystal that really has none."], "caution": "Some of these results are doubtful; see the notes after them.", "structure": {"cell": {"a": 5.223, "c": 14.1}, "sites": [["Mg", "3a", 0, 0, 0], ["Mg", "3a", 0, 0, 0.4965], ["Ta", "3a", 0, 0, 0.2049], ["Mo", "3a", 0, 0, 0.7043], ["O", "9b", 0.0284, 0.3404, 0.2725], ["O", "9b", 0.0405, 0.6694, 0.7772]], "relaxed_in": "r²SCAN+U (U = 2.7 eV on Mo)", "starting_structure": "a calculated one from the Alexandria database"}, "values": {"refractive_index_at_long_wavelengths": 2.13, "electronic_permittivity": 4.56, "refractive_index_at_589_nm": 2.22, "refractive_index_at_589_nm_by_polarisation": {"across c": 2.22, "along c": 2.23}, "birefringence_at_long_wavelengths": 0.006, "birefringence_at_589_nm": 0.01, "abbe_number": 15, "onset_of_direct_absorption_at_1_per_μm_eV": 3.15, "onset_above_band_gap_eV": 0.05, "onset_of_direct_absorption_at_10_per_μm_eV": 3.39, "direct_absorption_at_589_nm_per_μm": 0, "efficiency_of_an_ideal_solar_cell_0.5_μm_thick_by_direct_absorption_percent": 3.0}, "ground_state": {"method": "r²SCAN+U", "program": "our DFT code", "energy_above_hull_meV_per_atom": 25, "magnetic_order": "antiferromagnetic"}, "notes_on_the_results": {"notes": ["Every transition is moved down by 0.05 eV, which makes the least direct gap 3.15 eV, as in HSE06. The band gap in HSE06 is 3.11 eV, and without phonons nothing is absorbed between the two.", "The transition across r²SCAN+U's least direct gap is weak: its Kane energy 2|p|²/m is 0.11 eV, as a mean over polarisations (0.10 across c and 0.13 along c). The first transition at that point whose mean Kane energy is 1 eV or more lies 2.82 eV higher.", "Up to 10 eV, the mean ε₂, smoothed, has peaks of 2.3 at 3.7 eV, 5.2 at 6.2 eV, 4.6 at 7.4 eV and 4.5 at 8.4 eV.", "Sunlight (AM1.5G) offers 1.3 mA/cm² above the band gap of 3.11 eV, of which a film 500 nm thick on a mirror, with no reflection at its front, absorbs 1.2. With only the radiative loss of a perfect absorber with that gap, a film's efficiency would be 3.0%.", "HSE06 can hold up moments and open a false gap in a compound of a 4d or 5d metal that is really a metal, as many ruthenates and molybdates are."]}, "run_times": {"this_property": ["Our DFT code, HSE06 single point with band energies (20 atoms, 32 k-points, bands at 3 k-points, spin-polarised): 95 s on 16 vCPUs (Intel Xeon).", "Our DFT code, PBEsol+U single point (20 atoms, 16 k-points, spin-polarised): 7 s on 4 vCPUs (AMD EPYC).", "Our DFT code, HSE06 single point (20 atoms, 32 k-points, spin-polarised): 82 s on 16 vCPUs (AMD EPYC).", "Our DFT code, r²SCAN+U single point with independent-particle optics, 2 runs (20 atoms, 196 k-points, spin-polarised): 32 s (1 k-point for the optics, 50 empty bands) and 13 min (73 empty bands) on 16 vCPUs (AMD EPYC).", "Together these used 4.5 vCPU-hours."]}}